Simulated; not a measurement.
{"formula": "Ca2HgSn", "space_group": "Fm-3m", "property": "refractive index and optical absorption", "method": {"name": "r²SCAN by independent particles, moved to HSE06's gap, without excitons, local fields, phonons or spin–orbit coupling", "program": "dft", "known_error": "In our test on PbTe, whose gap spin–orbit coupling nearly closes, this method falsely made it a solar cell of 28% efficiency."}, "notes": ["The remaining notes are on the crystal's structure and ground state.", "With spin–orbit coupling a gap in r²SCAN is usually too narrow, so it needn't be nearer the real one than the gap without."], "caution": "Some of these results are doubtful; see the notes after them.", "values": {"refractive_index_at_long_wavelengths": 8.76, "electronic_permittivity": 76.7, "refractive_index_at_589_nm": 1.88, "abbe_number": null, "onset_of_direct_absorption_at_1_per_μm_eV": 0.25, "onset_above_band_gap_eV": 0.0, "onset_of_direct_absorption_at_10_per_μm_eV": 0.46, "direct_absorption_at_589_nm_per_μm": 81, "efficiency_of_an_ideal_solar_cell_0.5_μm_thick_by_direct_absorption_percent": 3.1}, "structure": {"cell": {"a": 7.647}, "sites": [["Ca", "8c", 0.25, 0.25, 0.25], ["Hg", "4a", 0, 0, 0], ["Sn", "4b", 0.5, 0.5, 0.5]], "relaxed_in": "r²SCAN", "starting_structure": "a calculated one from the Open Quantum Materials Database"}, "ground_state": {"method": "r²SCAN", "program": "dft", "energy_above_hull_meV_per_atom": 0, "magnetic_order": "none"}, "notes_on_the_results": {"notes": ["Spin–orbit coupling takes much of HSE06's gap, so this spectrum, which lacks it, may be far from the real one.", "Every transition is moved up by 0.10 eV, which makes the least direct gap 0.25 eV, as in HSE06. That is also its band gap.", "The transition across r²SCAN's least direct gap, at L, is allowed: its Kane energy 2|p|²/m is 8.05 eV, as a mean over polarisations. That is summed over the 2 transitions within about 0.03 eV of the lowest.", "Up to 7 eV, the mean ε₂, smoothed by 0.1 eV, has peaks of 90 at 0.8 eV and 5.4 at 5.3 eV.", "Light of 589 nm lies above the direct gap, so the index there is the real part of a complex one, which we haven't tested and which can change fast with the wavelength. The index doesn't rise from 656 nm to 486, where it is 2.09 and 2.00, so it has no Abbe number.", "Sunlight (AM1.5G) offers 69.0 mA/cm² above the band gap of 0.25 eV, of which a film 500 nm thick on a mirror, with no reflection at its front, absorbs 69.0. With only the radiative loss of a perfect absorber with that gap, a film's efficiency would be 3.1%.", "Spin–orbit coupling, which is left out, narrows the least direct gap by 0.14 eV, and may move the onsets by as much. A solar cell's efficiency could be far from this one.", "Spin–orbit coupling may invert these bands, which would make this spectrum's edge false.", "The onsets share the error of HSE06's gap. In our tests on 27 semiconductors to which it gave under 1 eV, HSE06 missed the measured gap by 0.2 eV on average.", "The remaining notes are on the crystal's structure and ground state.", "In r²SCAN, a gap as narrow as this crystal's is often half the real one, or less.", "Spin–orbit coupling takes the ground state's density of states at the Fermi level from 0.00 to 0.03 per eV per atom."]}, "run_times": {"this_property": ["HSE06 single point with band energies, 6 runs (4 atoms, 5×5×5 k-mesh): from 9 s (bands at 4 k-points) to 14 s (bands at 7 k-points) on 16 vCPUs (Intel Xeon), summing to 66 s.", "r²SCAN single point with independent-particle optics (4 atoms, 7×7×7 k-mesh, 58 bands, k·p interpolation between the k-points): 21 s on 4 vCPUs (Intel Xeon).", "r²SCAN single point with independent-particle optics (4 atoms, 7×7×7 k-mesh, 1 k-point for the optics, 16 empty bands): 8 s on 4 vCPUs (Intel Xeon).", "Together these used 20 vCPU-minutes."]}}